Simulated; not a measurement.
{"formula": "Hf2CuIn", "space_group": "P4/mmm", "property": "Bader charges", "method": {"name": "r²SCAN, with Bader's analysis of the density", "program": "our DFT code", "known_error": "In our tests on over 100 crystals, our DFT code's and VASP's mean charges of an element differed by 0.01 e in the median, and by about 0.3 e at most, in perchlorates, where our DFT code's match a calculation with all the electrons."}, "notes": ["A Bader charge is not an oxidation state: in a salt it's usually smaller, and in an alloy it also counts how the atoms share the space.", "Our own script averages the atoms' charges, and gives any maximum of the density on a bond between two like atoms of a non-metal or metalloid to those atoms.", "Electrons between the atoms, as in an electride, count as an atom's unless the density has a maximum there.", "The values leave out spin–orbit coupling."], "values": {"mean_charges_e": {"Hf": 1.0, "Cu": -1.18, "In": -0.82}, "mean_basin_volumes_Å3": {"Hf": 16.9, "Cu": 17.9, "In": 24.0}}, "structure": {"cell": {"a": 3.091, "c": 7.923}, "sites": [["Hf", "2g", 0, 0, 0.2203], ["Cu", "1c", 0.5, 0.5, 0], ["In", "1d", 0.5, 0.5, 0.5]], "relaxed_in": "r²SCAN", "starting_structure": "a calculated one from the Alexandria database"}, "ground_state": {"method": "r²SCAN", "program": "our DFT code", "energy_above_hull_meV_per_atom": 101, "magnetic_order": "none"}, "run_times": {"this_property": ["Our DFT code, r²SCAN single point with Bader charges (4 atoms, 2,700 k-points): 21 s on 4 vCPUs (Intel Xeon)."]}}